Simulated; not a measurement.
{"formula": "KSnVCl6", "space_group": "P312", "property": "Bader charges", "method": {"name": "r²SCAN+U+rVV10 (U = 1 eV on V), with Bader's analysis of the density", "program": "our DFT code", "known_error": "In our tests on over 100 crystals, our DFT code's and VASP's mean charges of an element differed by 0.01 e in the median, and by about 0.3 e at most, in perchlorates, where our DFT code's match a calculation with all the electrons."}, "notes": ["A Bader charge is not an oxidation state: in a salt it's usually smaller, and in an alloy it also counts how the atoms share the space.", "Our own script averages the atoms' charges, and gives any maximum of the density on a bond between two like atoms of a non-metal or metalloid to those atoms.", "The values leave out spin–orbit coupling.", "The remaining notes are on the crystal's structure and ground state.", "In our tests on five chlorides and bromides, the gap in r²SCAN with a U was up to 1.5 eV too narrow.", "r²SCAN+U+rVV10 can choose the wrong magnetic order, or give one to a crystal that really has none."], "caution": "The crystal's structure or ground state is in some doubt; see the notes after the results.", "structure": {"cell": {"a": 6.876, "c": 6.323}, "sites": [["K", "1a", 0, 0, 0], ["Sn", "1d", "1/3", "2/3", 0.5], ["V", "1f", "2/3", "1/3", 0.5], ["Cl", "6l", 0.3874, 0.0443, 0.7209]], "relaxed_in": "r²SCAN+U+rVV10 (U = 1 eV on V)", "starting_structure": "a calculated one from the Alexandria database"}, "values": {"mean_charges_e": {"K": 0.87, "Sn": 1.38, "V": 1.78, "Cl": -0.67}, "mean_basin_volumes_Å3": {"K": 21.6, "Sn": 22.2, "V": 9.5, "Cl": 32.9}}, "ground_state": {"method": "r²SCAN+U+rVV10", "program": "our DFT code", "energy_above_hull_meV_per_atom": 69, "magnetic_order": "ferromagnetic", "kind_of_order_is_decided_in_this_method": false}, "notes_on_the_results": {"notes": ["The basins leave out 3% of the cell, where the density is under 0.001 electrons per bohr³.", "The remaining notes are on the crystal's structure and ground state.", "The magnetic order is undecided, since the lowest states are too close to rank with confidence.", "The gap depends on the order: in r²SCAN+U+rVV10 and on the same k-points, another state, with opposed spins and no net moment, has a gap that is 0.07 eV wider."]}, "run_times": {"this_property": ["Our DFT code, r²SCAN+U+rVV10 single point with Bader charges (9 atoms, 150 k-points, spin-polarised): 2.5 min on 4 vCPUs (Intel Xeon)."]}}